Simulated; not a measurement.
{"formula": "Fr2Sn3Te5", "space_group": "C2/m", "property": "Mössbauer parameters", "of": {"nucleus": "119Sn"}, "method": {"name": "r²SCAN+rVV10", "program": "dft", "known_error": "In our tests its isomer shifts missed 27 measured ones by 0.12 mm/s on average, and its splittings were typically a quarter off, and too large for tin(II)."}, "notes": ["The parameters are for atoms at rest. Velocities are for the γ ray of 23.87 keV. The splitting has the sign of eQVzz, for the excited level's tabulated quadrupole moment Q of −132 mb (Stone, IAEA, INDC(NDS)-0833, 2021). A site's number counts its element's sites in the structure's order.", "The isomer shift is against CaSnO₃ or SnO₂, from the density at the nucleus by a straight line that is fitted to the measured shifts of 27 sites. How well it ranks similar crystals hasn't been tested.", "Spin–orbit coupling is left out, which can move the gradients at and beside Sn and Te. In our tests it moved some heavy elements' by next to nothing, and Bi's in Bi₂Se₃ by over half.", "The remaining notes are on the crystal's structure and ground state.", "Nearly all the compounds of Fr from which the hull is built are copies of like elements' compounds, so a missing competing phase is likelier than usual."], "caution": "The crystal's structure or ground state is in some doubt; see the notes after the results.", "structure": {"cell": {"a": 18.057, "b": 4.563, "c": 11.91, "beta": 121.07}, "sites": [["Fr", "4i", 0.1833, 0, 0.749], ["Sn", "2a", 0, 0, 0], ["Sn", "4i", 0.4408, 0, 0.6838], ["Te", "2d", 0, 0.5, 0.5], ["Te", "4i", 0.1551, 0, 0.3001], ["Te", "4i", 0.4064, 0, 0.0664]], "relaxed_in": "r²SCAN+rVV10", "starting_structure": "a guess, made by putting other elements into another crystal's structure, with its cell estimated from like compounds, by learned potentials and a fit to DFT's volumes"}, "values": {"sites": {"Sn1": {"isomer_shift_mm_per_s": 3.69, "quadrupole_splitting_mm_per_s": -0.24, "Vzz_1e21_V_per_m2": 2.8, "asymmetry": 0.43, "Vzz_axis": "towards a neighbouring Te"}, "Sn2": {"isomer_shift_mm_per_s": 2.65, "quadrupole_splitting_mm_per_s": 0.79, "Vzz_1e21_V_per_m2": -9.42, "asymmetry": 0.33, "Vzz_axis": "at 40° to its shortest bond (to Te)"}}, "mean_isomer_shift_mm_per_s": 3.0}, "ground_state": {"method": "r²SCAN+rVV10", "program": "dft", "energy_above_hull_meV_per_atom": 32, "magnetic_order": "none"}, "notes_on_the_results": {"notes": ["By Löwdin's projections, Sn1's valence shell holds 1.93 s and 1.86 p electrons, of which the p orbital along the axis of Vzz holds 0.60 electrons, and the two across it 0.63 each on average; Sn2's valence shell holds 1.63 s and 2.14 p electrons, of which the p orbital along the axis of Vzz holds 0.77 electrons, and the two across it 0.69 each on average. These counts move charge from anions to cations, so they compare only between sites with like neighbours, and to about 0.03 electron. In our tests an imbalance of under 0.2 electron followed the gradient poorly. In a few test crystals an s electron was worth about +3.6 mm/s of shift, and a p electron −0.4.", "The remaining notes are on the crystal's structure and ground state.", "In r²SCAN+rVV10, a gap as narrow as this crystal's is often half the real one, or less."]}, "run_times": {"this_property": ["r²SCAN+rVV10 single point with electric field gradients (10 atoms, 96 k-points): 23 s on 16 vCPUs (Intel Xeon).", "r²SCAN+rVV10 single point (10 atoms, 96 k-points): 32 s on 16 vCPUs (Intel Xeon).", "Together these used 15 vCPU-minutes."]}}